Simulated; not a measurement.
{"series": "Ions by the loss of CH3 from sulfides and their oxides, in the gas", "what_changes": "the molecule", "about": "These values are gathered from the members' own records, and the series may have further members that aren't given here. A pair of members is compared in the methods that have both. The methods disagree on it if two put it in opposite orders, each by more than any stated margin, and it's otherwise too close to tell if one is within that margin. Signs are counted likewise. A percentage is null where the mean size is within the margin. Agreement between methods doesn't show that they're right.", "quantities": [{"quantity": "the threshold at 0 K of dissociative attachment, with the electron on what is lost, in eV", "methods_and_checks": ["A threshold is the least energy that an electron has to bring for the parts at rest, with no barrier or resonance calculated, and a negative one means that the step gives out energy. Single points in PySCF, in a triple-zeta basis with diffuse functions (quadruple zeta for CCSD(T)), on ωB97X-D3(BJ) structures, with a shared spin–orbit shift and, unless the value is vertical, zero-point energy. A member may never have been made. Each ion has the lowest form that any start reached. Other isomers weren't searched for, and may lie lower. Thresholds of attachment aren't checked against measurements."], "members": [{"member": "e⁻ + Me2S → SMe + CH3⁻", "ωB97M-V": 3.06, "PBE0-D3(BJ)": 3.11, "r²SCAN-D4": 2.98, "B2GP-PLYP-D3(BJ)": 3.03, "CCSD(T)": 3.02}, {"member": "e⁻ + Me2S2 → CH3SS + CH3⁻", "ωB97M-V": 2.45, "PBE0-D3(BJ)": 2.48, "r²SCAN-D4": 2.3, "B2GP-PLYP-D3(BJ)": 2.42, "CCSD(T)": 2.41}, {"member": "e⁻ + Et2S → CH3CH2SCH2 + CH3⁻", "ωB97M-V": 3.4, "PBE0-D3(BJ)": 3.42, "r²SCAN-D4": 3.2, "B2GP-PLYP-D3(BJ)": 3.4, "CCSD(T)": 3.39}, {"member": "e⁻ + Et2S2 → CH3CH2SSCH2 + CH3⁻", "ωB97M-V": 3.52, "PBE0-D3(BJ)": 3.55, "r²SCAN-D4": 3.33, "B2GP-PLYP-D3(BJ)": 3.53, "CCSD(T)": 3.51}, {"member": "e⁻ + Me2SO → CH3SO + CH3⁻", "ωB97M-V": 2.18, "PBE0-D3(BJ)": 2.25, "r²SCAN-D4": 2.12, "B2GP-PLYP-D3(BJ)": 2.2, "CCSD(T)": 2.19}, {"member": "e⁻ + Me2SO2 → CH3SO2 + CH3⁻", "ωB97M-V": 2.95, "PBE0-D3(BJ)": 2.99, "r²SCAN-D4": 2.81, "B2GP-PLYP-D3(BJ)": 2.95, "CCSD(T)": 2.97}], "agreement": {"margin": 0.05, "all methods": {"on_each_member's_sign": {"agree": 6, "disagree": 0}, "on_each_pair's_order": {"agree": 14, "disagree": 0, "too_close_to_tell": 1}}, "PBE0-D3(BJ) against ωB97M-V": {"on_each_member's_sign": {"agree": 6, "disagree": 0}, "on_each_pair's_order": {"agree": 15, "disagree": 0}, "mean_difference": 0.04, "mean_absolute_difference_as_percent_of_the_mean_size": 1.4, "mean_absolute_difference_in_changes_between_members_as_percent_of_their_mean_size": 3.3}, "r²SCAN-D4 against ωB97M-V": {"on_each_member's_sign": {"agree": 6, "disagree": 0}, "on_each_pair's_order": {"agree": 15, "disagree": 0}, "mean_difference": -0.137, "mean_absolute_difference_as_percent_of_the_mean_size": 4.7, "mean_absolute_difference_in_changes_between_members_as_percent_of_their_mean_size": 10.8}, "B2GP-PLYP-D3(BJ) against ωB97M-V": {"on_each_member's_sign": {"agree": 6, "disagree": 0}, "on_each_pair's_order": {"agree": 15, "disagree": 0}, "mean_difference": -0.005, "mean_absolute_difference_as_percent_of_the_mean_size": 0.5, "mean_absolute_difference_in_changes_between_members_as_percent_of_their_mean_size": 3.8}, "CCSD(T) against ωB97M-V": {"on_each_member's_sign": {"agree": 6, "disagree": 0}, "on_each_pair's_order": {"agree": 14, "disagree": 0, "too_close_to_tell": 1}, "mean_difference": -0.0117, "mean_absolute_difference_as_percent_of_the_mean_size": 0.7, "mean_absolute_difference_in_changes_between_members_as_percent_of_their_mean_size": 4.7}}}, {"quantity": "the threshold at 0 K of dissociative ionisation, in eV", "methods_and_checks": ["A threshold is the least energy that an electron has to bring for the parts at rest, with no barrier or resonance calculated, and a negative one means that the step gives out energy. Single points in PySCF, in a triple-zeta basis with diffuse functions (quadruple zeta for CCSD(T)), on ωB97X-D3(BJ) structures, with a shared spin–orbit shift and, unless the value is vertical, zero-point energy. A member may never have been made. Each ion has the lowest form that any start reached. Other isomers weren't searched for, and may lie lower. The check that follows covers only the members that are marked as within it. On 16 measured thresholds of dissociative ionisation (of halomethanes, three hydrides and three carbonyls), ωB97M-V is off by a mean of 0.25 eV (2.1%), which passes the limit of 3% that was set beforehand, as do its trends."], "members": [{"member": "e⁻ + Me2S → SMe⁺ (rearranged) + CH3 + 2 e⁻", "note": "SMe⁺ has 1 stretched or broken C–H bond (2.25 Å) and 1 new S–H contact at a bonding distance (1.35 Å). So this value isn't comparable with an intact ion's.", "ωB97M-V": 10.97, "PBE0-D3(BJ)": 11.04, "r²SCAN-D4": 10.83, "B2GP-PLYP-D3(BJ)": 10.89, "CCSD(T)": 10.95}, {"member": "e⁻ + Me2S2 → CH3SS⁺ + CH3 + 2 e⁻", "ωB97M-V": 11.1, "PBE0-D3(BJ)": 11.14, "r²SCAN-D4": 10.9, "B2GP-PLYP-D3(BJ)": 11.0, "CCSD(T)": 11.04}, {"member": "e⁻ + Et2S → CH3CH2SCH2⁺ + CH3 + 2 e⁻", "ωB97M-V": 10.26, "PBE0-D3(BJ)": 10.27, "r²SCAN-D4": 10.03, "B2GP-PLYP-D3(BJ)": 10.16, "CCSD(T)": 10.26}, {"member": "e⁻ + Et2S2 → CH3CH2SSCH2⁺ (rearranged) + CH3 + 2 e⁻", "note": "CH3CH2SSCH2⁺ has 1 new C–S contact at a bonding distance (1.79 Å). So this value isn't comparable with an intact ion's.", "ωB97M-V": 10.22, "PBE0-D3(BJ)": 10.16, "r²SCAN-D4": 10.0, "B2GP-PLYP-D3(BJ)": 10.16, "CCSD(T)": 10.24}, {"member": "e⁻ + Me2SO → CH3SO⁺ + CH3 + 2 e⁻", "ωB97M-V": 11.19, "PBE0-D3(BJ)": 11.31, "r²SCAN-D4": 11.11, "B2GP-PLYP-D3(BJ)": 11.16, "CCSD(T)": 11.2}, {"member": "e⁻ + Me2SO2 → CH3SO2⁺ + CH3 + 2 e⁻", "ωB97M-V": 11.75, "PBE0-D3(BJ)": 11.78, "r²SCAN-D4": 11.51, "B2GP-PLYP-D3(BJ)": 11.64, "CCSD(T)": 11.74}], "agreement": {"margin": 0.05, "all methods": {"on_each_member's_sign": {"agree": 6, "disagree": 0}, "on_each_pair's_order": {"agree": 14, "disagree": 0, "too_close_to_tell": 1}}, "PBE0-D3(BJ) against ωB97M-V": {"on_each_member's_sign": {"agree": 6, "disagree": 0}, "on_each_pair's_order": {"agree": 14, "disagree": 0, "too_close_to_tell": 1}, "mean_difference": 0.035, "mean_absolute_difference_as_percent_of_the_mean_size": 0.5, "mean_absolute_difference_in_changes_between_members_as_percent_of_their_mean_size": 10.3}, "r²SCAN-D4 against ωB97M-V": {"on_each_member's_sign": {"agree": 6, "disagree": 0}, "on_each_pair's_order": {"agree": 14, "disagree": 0, "too_close_to_tell": 1}, "mean_difference": -0.185, "mean_absolute_difference_as_percent_of_the_mean_size": 1.7, "mean_absolute_difference_in_changes_between_members_as_percent_of_their_mean_size": 10.3}, "B2GP-PLYP-D3(BJ) against ωB97M-V": {"on_each_member's_sign": {"agree": 6, "disagree": 0}, "on_each_pair's_order": {"agree": 14, "disagree": 0, "too_close_to_tell": 1}, "mean_difference": -0.08, "mean_absolute_difference_as_percent_of_the_mean_size": 0.7, "mean_absolute_difference_in_changes_between_members_as_percent_of_their_mean_size": 5.1}, "CCSD(T) against ωB97M-V": {"on_each_member's_sign": {"agree": 6, "disagree": 0}, "on_each_pair's_order": {"agree": 14, "disagree": 0, "too_close_to_tell": 1}, "mean_difference": -0.01, "mean_absolute_difference_as_percent_of_the_mean_size": 0.2, "mean_absolute_difference_in_changes_between_members_as_percent_of_their_mean_size": 4.7}}}, {"quantity": "the threshold at 0 K of dissociative attachment, with the electron on what remains, in eV", "methods_and_checks": ["A threshold is the least energy that an electron has to bring for the parts at rest, with no barrier or resonance calculated, and a negative one means that the step gives out energy. Single points in PySCF, in a triple-zeta basis with diffuse functions (quadruple zeta for CCSD(T)), on ωB97X-D3(BJ) structures, with a shared spin–orbit shift and, unless the value is vertical, zero-point energy. A member may never have been made. Each ion has the lowest form that any start reached. Other isomers weren't searched for, and may lie lower. Thresholds of attachment aren't checked against measurements."], "members": [{"member": "e⁻ + Me2S → SMe⁻ + CH3", "ωB97M-V": 1.32, "PBE0-D3(BJ)": 1.35, "r²SCAN-D4": 1.15, "B2GP-PLYP-D3(BJ)": 1.26, "CCSD(T)": 1.27}, {"member": "e⁻ + Me2S2 → CH3SS⁻ + CH3", "ωB97M-V": 0.81, "PBE0-D3(BJ)": 0.83, "r²SCAN-D4": 0.63, "B2GP-PLYP-D3(BJ)": 0.74, "CCSD(T)": 0.73}, {"member": "e⁻ + Et2S → CH3CH2SCH2⁻ + CH3", "ωB97M-V": 2.88, "PBE0-D3(BJ)": 2.87, "r²SCAN-D4": 2.61, "B2GP-PLYP-D3(BJ)": 2.83, "CCSD(T)": 2.83}, {"member": "e⁻ + Et2S2 → CH3CH2SSCH2⁻ + CH3", "ωB97M-V": 2.08, "PBE0-D3(BJ)": 2.01, "r²SCAN-D4": 1.66, "B2GP-PLYP-D3(BJ)": 1.89, "CCSD(T)": 1.91}, {"member": "e⁻ + Me2SO → CH3SO⁻ + CH3", "ωB97M-V": 1.25, "PBE0-D3(BJ)": 1.31, "r²SCAN-D4": 1.16, "B2GP-PLYP-D3(BJ)": 1.2, "CCSD(T)": 1.21}, {"member": "e⁻ + Me2SO2 → CH3SO2⁻ + CH3", "ωB97M-V": 0.55, "PBE0-D3(BJ)": 0.65, "r²SCAN-D4": 0.49, "B2GP-PLYP-D3(BJ)": 0.52, "CCSD(T)": 0.54}], "agreement": {"margin": 0.05, "all methods": {"on_each_member's_sign": {"agree": 6, "disagree": 0}, "on_each_pair's_order": {"agree": 14, "disagree": 0, "too_close_to_tell": 1}}, "PBE0-D3(BJ) against ωB97M-V": {"on_each_member's_sign": {"agree": 6, "disagree": 0}, "on_each_pair's_order": {"agree": 14, "disagree": 0, "too_close_to_tell": 1}, "mean_difference": 0.0217, "mean_absolute_difference_as_percent_of_the_mean_size": 3.3, "mean_absolute_difference_in_changes_between_members_as_percent_of_their_mean_size": 6.9}, "r²SCAN-D4 against ωB97M-V": {"on_each_member's_sign": {"agree": 6, "disagree": 0}, "on_each_pair's_order": {"agree": 14, "disagree": 0, "too_close_to_tell": 1}, "mean_difference": -0.198, "mean_absolute_difference_as_percent_of_the_mean_size": 13.4, "mean_absolute_difference_in_changes_between_members_as_percent_of_their_mean_size": 15.1}, "B2GP-PLYP-D3(BJ) against ωB97M-V": {"on_each_member's_sign": {"agree": 6, "disagree": 0}, "on_each_pair's_order": {"agree": 15, "disagree": 0}, "mean_difference": -0.075, "mean_absolute_difference_as_percent_of_the_mean_size": 5.1, "mean_absolute_difference_in_changes_between_members_as_percent_of_their_mean_size": 5.6}, "CCSD(T) against ωB97M-V": {"on_each_member's_sign": {"agree": 6, "disagree": 0}, "on_each_pair's_order": {"agree": 15, "disagree": 0}, "mean_difference": -0.0667, "mean_absolute_difference_as_percent_of_the_mean_size": 4.5, "mean_absolute_difference_in_changes_between_members_as_percent_of_their_mean_size": 5.9}}}]}